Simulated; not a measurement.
{"formula": "BaNb2O6", "space_group": "Pmma", "property": "Seebeck coefficient against doping and temperature", "of": {"carriers": "holes"}, "method": {"name": "Boltzmann equation at a constant relaxation time, on HSE06's bands with spin–orbit coupling, as our own script fitted them to its levels and r²SCAN's", "program": "The DFT code and BoltzTraP2 26.3.1", "known_error": "In our only tests with gaps over 1 eV in r²SCAN, on three oxides and TiCoSb, whose gaps reach 2.2 eV, it fell short of all 14 measured coefficients, typically by a third. Our checks add no k-points between the lines that a note describes, so a value can occasionally be off by several times what they show, above all where many bands cross near an edge, as in a supercell."}, "notes": ["Each mass is that of one parabolic band with as many holes and the same conductivity or Seebeck coefficient.", "While one sign of carrier conducts, the coefficient depends on how the relaxation time changes with energy, and not on its length. The second set of values has scattering in proportion to the density of states, which in doped crystals missed measurements by more, nearly always falling short, and sometimes had the wrong sign.", "Doping only moves the Fermi level in the static crystal's bands, which is crude at 10²¹ per cm³. Phonon drag and polarons are left out, and whether the crystal can be so doped or so heated isn't calculated.", "The remaining notes are on the crystal's structure and ground state.", "A real form can lie above another if it is made at high pressure or temperature. DFT can also misrank two forms, as r²SCAN puts rutile above anatase, and hcp Co above bcc.", "The gap in r²SCAN is typically 20 to 30% too narrow, by our tests."], "caution": "Some of these results are doubtful; see the notes after them.", "values": {"net_doping_per_cm3": [1e+18, 1e+19, 1e+20, 1e+21], "seebeck_coefficient_microvolt_per_K": {"300 K": [731, 533, 337, 149], "600 K": [794, 595, 397, 199], "900 K": [825, 627, 428, 230]}, "seebeck_coefficient_with_scattering_by_density_of_states_microvolt_per_K": {"300 K": [686, 489, 299, 158], "600 K": [789, 591, 394, 201], "900 K": [818, 620, 422, 222]}, "seebeck_coefficient_by_axis_microvolt_per_K": {"a": {"300 K": [null, null, null, null], "600 K": [null, null, null, null], "900 K": [null, null, null, null]}, "b": {"300 K": [742, 544, 347, 155], "600 K": [796, 598, 399, 199], "900 K": [824, 626, 427, 227]}, "c": {"300 K": [640, 442, 243, 41], "600 K": [724, 526, 329, 150], "900 K": [791, 593, 396, 213]}}, "conductivity_over_relaxation_time_1e18_per_ohm_m_s": {"300 K": [0.0086, 0.086, 0.85, 7.9], "600 K": [0.008, 0.08, 0.79, 7.8], "900 K": [0.0078, 0.078, 0.78, 7.7]}, "conductivity_over_relaxation_time_by_axis_1e18_per_ohm_m_s": {"a": {"300 K": [null, null, null, null], "600 K": [null, null, null, null], "900 K": [null, null, null, null]}, "b": {"300 K": [0.023, 0.23, 2.3, 23], "600 K": [0.023, 0.23, 2.2, 22], "900 K": [0.022, 0.22, 2.2, 22]}, "c": {"300 K": [0.0022, 0.022, 0.2, 1.0], "600 K": [0.001, 0.01, 0.098, 0.72], "900 K": [0.00078, 0.0078, 0.077, 0.68]}}, "fermi_level_below_the_valence_band_top_eV": {"300 K": [-0.15, -0.09, -0.03, 0.04], "600 K": [-0.36, -0.24, -0.12, 0.02], "900 K": [-0.58, -0.4, -0.22, -0.02]}, "conductivity_mass_in_electron_masses": {"300 K": [3.3, 3.3, 3.3, 3.6], "600 K": [3.5, 3.5, 3.6, 3.6], "900 K": [3.6, 3.6, 3.6, 3.6]}, "seebeck_mass_in_electron_masses": {"300 K": [6.3, 6.3, 6.3, 6.1], "600 K": [5.1, 5.1, 5.1, 4.7], "900 K": [4.4, 4.4, 4.3, 4.1]}, "highest_power_factor_over_relaxation_time_1e10_W_per_m_K2_s": {"300 K": 18, "600 K": 31, "900 K": 41}, "doping_at_that_power_factor_per_cm3": {"300 K": 8e+20, "600 K": 1e+21, "900 K": 1e+21}, "seebeck_coefficient_at_that_power_factor_microvolt_per_K": {"300 K": 171, "600 K": 199, "900 K": 230}, "gap_of_these_bands_eV": 3.27}, "structure": {"cell": {"a": 10.503, "b": 3.924, "c": 6.163}, "sites": [["Ba", "2e", 0.25, 0, 0.1831], ["Nb", "4j", 0.0774, 0.5, 0.7147], ["O", "2b", 0, 0.5, 0], ["O", "2f", 0.25, 0.5, 0.8437], ["O", "4i", 0.0845, 0, 0.7205], ["O", "4j", 0.1077, 0.5, 0.3969]], "relaxed_in": "r²SCAN", "starting_structure": "a calculated one from the Materials Project"}, "ground_state": {"method": "r²SCAN", "program": "dft", "energy_above_hull_meV_per_atom": 36, "magnetic_order": "none"}, "notes_on_the_results": {"notes": ["The bands are r²SCAN's, corrected by a fit to HSE06's own levels at 39 k-points. Near the edges the fit misses a point that is left out of it by about 2 meV, on average.", "The bands have a gap of 3.27 eV, against a gap of 2.34 eV in r²SCAN with spin–orbit coupling.", "Within 0.3 eV of their top, the valence bands have maxima at the zone-boundary point k = (0, 0.5, 0) (one valley), at the zone-boundary point k = (0.5, 0.5, 0) (one valley, 0.02 eV lower), at the zone-boundary point k = (0, 0.5, 0.5) (one valley, shared by 2 bands, 0.04 eV lower) and at a point near k = (0, 0.5, 0.28) (2 valleys, 0.15 eV lower). Here k is in the reciprocal axes of the conventional cell. Valleys with a barrier of under 15 meV between them count as one. Where two bands cross, the interpolation can make the crossing look like a valley.", "The sums count the calculated bands' states within 1.2 eV of the band edges, with BoltzTraP2's limit on the Fermi function's argument (fd._FD_XMAX) set to 60. For the second set, our script finds the mean squared velocity at each energy in bins of 0.005 meV, on up to eight randomly shifted k-meshes.", "BoltzTraP2 interpolated the bands from 400 k-points that symmetry leaves distinct, and misses further points near the edges by about 1 meV. The crystal's lattice planes lie up to 10.5 Å apart, so each k-point near a band edge was put on a line of 12 across the zone, at right angles to those planes. As a check, the sums were repeated with lines of half as many, and with a Fourier series that is smoother from one line to the next, each time with other random shifts. That changes the given tables of Seebeck coefficients and conductivities by 5% or less, with a coefficient's size taken as at least 86 μV/K and at most 500. Any that it changes by over 5%, or doesn't give, is null, as is an axis's coefficient wherever its conductivity is. So is any mass or power factor that rests on one, or itself changes by over 10%, or whose best doping isn't settled. The values along an axis are null wherever it conducts under 2% as well as the best, since the fit's errors of a few meV can exceed the bands' own dispersion along it.", "The values without an axis are for grains of all orientations side by side. It can conduct under 5% as well along a and along c as it does at best, so the coefficient there is of little use.", "The highest power factor is sought among the dopings of 10¹⁷ to 10²¹ per cm³ that give the coefficient the carriers' own sign, and leave the Fermi level within 0.5 eV of the gap. At 600 and 900 K it is still rising at one of those limits.", "The remaining notes are on the crystal's structure and ground state.", "The crystal lies 36 meV per atom above another structure of this formula, a measured one (COD 1534920) in space group P2_1/c."]}, "run_times": {"this_property": ["r²SCAN+SOC single point with band energies, 7 runs (18 atoms, 40 k-points): from 13 s (bands at 9 k-points) to 45 s (bands at 81 k-points) on 16 vCPUs, summing to 3.9 min.", "Gaussian-process model of a hybrid's correction to the bands, 3 runs: 1 to 2 s each on 4 vCPUs (AMD EPYC), summing to 4 s.", "HSE06+SOC single point with band energies, 3 runs (18 atoms, 20 k-points, light settings): from 2.5 min to 3.0 min (both of those: bands at 9 k-points) on 16 vCPUs (AMD EPYC), summing to 8.1 min.", "BoltzTraP2, band interpolation and Boltzmann transport, 3 runs (18 atoms, 16 bands): from 13 s (257 irreducible k-points) to 14 s (400 irreducible k-points) on 4 vCPUs (AMD EPYC), summing to 41 s.", "BoltzTraP2, band interpolation and search for valleys (18 atoms, 16 bands, 241 irreducible k-points): 4 s on 4 vCPUs (AMD EPYC).", "Together these used 3.2 vCPU-hours."]}}